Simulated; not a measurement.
{"property": "how strain changes a hop's barrier", "host": "WC-type TaN", "formula": "TaN", "defect": "Ti on a site of Ta paired with a vacancy of Ta", "symbol": "Ti_Ta–v_Ta", "method": "Plane-wave PAW DFT, in a supercell of 96 sites with 5×5×4 k-points, Methfessel–Paxton smearing of 0.2 eV and the defect's own symmetry, at 0 K and without vibrations, dispersion or spin–orbit coupling. The starts are the lowest form and the highest saddle of the lowest path for long-range travel that a search with elastic bands had found in r²SCAN, without strain and with an older build. That path keeps the vacancy within 4.2 Å of the guest. PBEsol relaxed the atoms to 0.005 eV/Å without strain, and to 0.01 at each strain of the series. The saddle, to twice those forces, came from a minimum-mode search on 2×2×2 k-points that tested its curvature and order once but not its ends, and was mostly followed by relaxations across that mode and our own Newton steps along it. r²SCAN and RPBE each moved the atoms again, without strain. Each method has its own lattice and elastic constants, and its cutoff's middle is 510 eV in PBEsol, 570 eV in r²SCAN and 510 eV in RPBE. Each relaxed cell was searched for lower electronic states of that symmetry. A strained one starts from the unstrained structure and magnetic order, so another form may come lower under strain. Dipoles come from the stress less the perfect supercell's, averaged over the defect's own symmetry.", "known_error": "This kind missed its check against measurements. The main methods missed five measured migration volumes, all small and four of them in metals, by 93% of their mean size on average, and one in its sign. PBEsol came within 15% on average of ten activation volumes of diffusion in Cu, Ag, Au and Al, but those are mostly the vacancy's formation. Five interstitials' anisotropies at rest in bcc metals came within 4% on average, though four were measured only as one range. No compound or saddle's anisotropy was checked. The k-mesh suits the barrier and the migration volume, in which its error mostly cancels, but is coarse for each state's own relaxation volume and dipole. ", "definitions": "Strain and stress are positive in tension. The conventional cell's a lies along x and its b in the plane of x and y, and tensors are listed as xx, yy, zz, yz, xz and xy. The elastic dipole is minus the formation energy's slope in the strain, with the atoms' chemical potentials fixed. The relaxation volume is that energy's slope in the pressure, where 1 Å³ is 6.24 meV/GPa. It's the crystal's change of volume at a fixed number of sites. An atom's listed neighbours are only its nearest, and may leave out bonds that are over about a tenth longer. So these volumes and the series leave out the new site that a vacancy's atom may take elsewhere, which its formation volume and enthalpy would include. The barrier is the saddle's energy over the lowest form's, which needn't lie beside it, and leaves out the defect's formation. The migration dipole is the saddle's less the mean over the lowest form's orientations, and a positive migration volume means that pressure raises the barrier. Under biaxial strain the crystal is a film on the named plane with a free face, and under uniaxial stress a bar along the named direction with free sides, both by linear elasticity. Slopes are for the printed orientation under each equivalent plane or direction. The series takes at each sign the one that lowers the energy most, as if the defect could turn, and does so for the form and the saddle separately, so it gives the easiest copy of this hop, which needn't be enough for long-range travel. The barrier's slopes hold only while a strain splits the lowest form's orientations by less than kT.", "notes": ["In this host the slopes under biaxial strain or uniaxial stress may depend on the k-mesh. In three of eight repeats on a finer k-mesh in non-cubic metals, a single defect's slope under biaxial strain or uniaxial stress moved by 12 to 17%, while its volume held.", "The series changes the barrier by more than the margin at which the search met another saddle on this path and another form. No such rival was strained, so at the larger strains this needn't be the barrier to travel.", "Without strain, one such path runs only within one plane, or any equivalent one, and the search found none as low that spreads further."], "host_crystal": {"space_group": "P-6m2", "a_b_c_Å": {"PBEsol": [2.924, 2.924, 2.871], "r²SCAN": [2.936, 2.936, 2.885], "RPBE": [2.964, 2.964, 2.913]}, "volume_per_atom_Å3": {"PBEsol": 10.63, "r²SCAN": 10.77, "RPBE": 11.08}, "bulk_modulus_GPa": {"PBEsol": 359, "r²SCAN": 356, "RPBE": 319}, "elastic_constants_in_PBEsol_GPa": {"C11": 666, "C12": 216, "C13": 156, "C33": 852, "C44": 254, "C66": 225}}, "lowest_form": {"structure_in_PBEsol": {"point_group_within_0.04_Å": "m", "in_words": "One Ti has 6 N at 2.17 to 2.23 Å, and lies on a site of Ta, which in the perfect crystal has 6 neighbours at a mean 2.22 Å. A site of Ta, which in the perfect crystal has 6 neighbours at a mean 2.22 Å, is empty, with 6 N at 2.32 to 2.33 Å from its middle.", "nearest_atoms_Å": ["Ti -1.46 -0.02 0.00", "N -0.10 -0.88 -1.47", "N -0.10 -0.88 1.47", "N -2.94 -0.82 -1.43", "N -2.94 -0.82 1.43", "N -1.45 1.70 -1.42", "N -1.45 1.70 1.42", "N 1.45 1.82 -1.47", "N 3.02 -0.88 -1.47", "N 1.45 1.82 1.47", "N 3.02 -0.88 1.47"]}, "change_in_the_cell's_moment_μB": {"PBEsol": 0.0, "r²SCAN": 0.7, "RPBE": 0.0}, "guest's_moment_μB": {"PBEsol": 0.0, "r²SCAN": 0.0, "RPBE": 0.0}, "Bader_charges_and_volumes_in_PBEsol": "Ti +1.54 e and 8.8 Å³; the perfect host's N -1.57 e and 9.6 Å³; the perfect host's Ta +1.57 e and 11.6 Å³", "elastic_dipole_eV": {"PBEsol": [-5.5, -5.6, -28.7, 0.0, 0.0, 0.3], "r²SCAN": [-4.4, -4.9, -28.9, 0.0, 0.0, 0.6], "RPBE": [-3.8, -3.6, -26.6, 0.0, 0.0, 0.3]}, "relaxation_volume_Å3": {"PBEsol": -5.5, "r²SCAN": -5.3, "RPBE": -5.3}}, "saddle": {"structure_in_PBEsol": {"point_group_within_0.04_Å": "mm2", "in_words": "One Ti has 6 N at 2.19 to 2.21 Å, and lies on a site of Ta, which in the perfect crystal has 6 neighbours at a mean 2.22 Å. One Ta lies between the sites, with 2 N at 1.96 Å. A site of Ta, which in the perfect crystal has 6 neighbours at a mean 2.22 Å, is empty, with 6 N at 2.23 to 2.33 Å from its middle. A second has the same distances.", "nearest_atoms_Å": ["Ti -1.70 0.98 0.00", "Ta 0.71 -0.41 0.00", "N -0.34 0.20 -1.54", "N -0.34 0.20 1.54", "N -1.67 2.67 -1.42", "N -3.15 0.11 -1.42", "N -1.67 2.67 1.42", "N -3.15 0.11 1.42", "N 1.29 -2.35 -1.41", "N 1.29 -2.35 1.41", "N 2.68 0.06 -1.41", "N 2.68 0.06 1.41", "N -1.79 -2.44 -1.48", "N -1.79 -2.44 1.48", "N 1.22 2.77 -1.48", "N 1.22 2.77 1.48"]}, "change_in_the_cell's_moment_μB": {"PBEsol": 0.0, "r²SCAN": 1.1, "RPBE": 0.6}, "guest's_moment_μB": {"PBEsol": 0.0, "r²SCAN": -0.1, "RPBE": -0.1}, "Bader_charges_and_volumes_in_PBEsol": "Ti +1.47 e and 9.2 Å³; Ta +1.90 e and 12.9 Å³", "elastic_dipole_eV": {"PBEsol": [7.0, -1.8, -27.3, 0.0, 0.0, -7.6], "r²SCAN": [8.0, -0.4, -27.4, 0.0, 0.0, -7.3], "RPBE": [8.3, 0.4, -24.6, 0.0, 0.0, -6.9]}, "relaxation_volume_Å3": {"PBEsol": -2.7, "r²SCAN": -2.4, "RPBE": -2.1}}, "hop": {"largest_moves_between_its_ends": "Ta by (1.4, 2.5, 0.0) Å", "barrier_eV": {"PBEsol": 3.55, "r²SCAN": 3.59, "RPBE": 3.39}, "migration_dipole_eV": {"PBEsol": [12.6, 3.8, 1.4, 0.0, 0.0, -7.6], "r²SCAN": [12.7, 4.3, 1.5, 0.0, 0.0, -7.3], "RPBE": [12.1, 4.1, 2.0, 0.0, 0.0, -6.9]}, "migration_volume_Å3": {"PBEsol": 2.8, "r²SCAN": 2.9, "RPBE": 3.2}, "slopes_of_the_barrier": {"meV_per_%_of_biaxial_strain": {"(0 0 1)": {"PBEsol": -159, "r²SCAN": -164, "RPBE": -155}}, "meV_per_%_of_strain_under_uniaxial_stress": {"[1 0 0], [0 1 0]": {"PBEsol": -113, "r²SCAN": -113, "RPBE": -106}, "[1 1 0]": {"PBEsol": 58, "r²SCAN": 51, "RPBE": 47}}}, "classical_rates_with_an_assumed_prefactor_of_1e13_per_s": {"at_400_°C": {"log10_of_hops_per_s": {"PBEsol": -13.6, "r²SCAN": -13.9, "RPBE": -12.4}, "factor_at_1_GPa_of_pressure": {"PBEsol": 0.74, "r²SCAN": 0.73, "RPBE": 0.71}, "range_of_the_methods_in_decades": 1.5}}}, "agreement_of_the_methods": "Each of the defect's volumes and slopes has 3 methods. Of the 6 that aren't close to zero, they agree on every sign, and their range is a median 9% of the largest size.", "series_in_PBEsol": {"hydrostatic_pressure": {"volume_change_%": [-1.5, 0.0, 1.5], "pressure_GPa": [5.57, 0.0, -5.19], "lowest_form": {"mean_distance_from_Ti_to_its_6_nearest_N_Å": [2.19, 2.203, 2.217], "mean_distance_from_an_empty_site_of_Ta_to_its_neighbours_Å": [2.303, 2.321, 2.34]}, "saddle": {"mean_distance_from_Ti_to_its_6_nearest_N_Å": [2.191, 2.205, 2.218], "mean_distance_from_an_empty_site_of_Ta_to_its_neighbours_less_any_that_has_left_its_site_Å": [2.278, 2.295, 2.311]}, "barrier_eV": [3.646, 3.553, 3.46]}, "biaxial_strain_on_(0 0 1)": {"strain_%": [-2.0, -1.0, 0.0, 1.0, 2.0], "stress_GPa": [-17.87, -8.59, 0.0, 7.93, 15.24], "volume_change_per_unit_strain": 1.63, "lowest_form": {"mean_distance_from_Ti_to_its_6_nearest_N_Å": [2.181, 2.192, 2.203, 2.214, 2.226], "mean_distance_from_an_empty_site_of_Ta_to_its_neighbours_Å": [2.285, 2.303, 2.321, 2.34, 2.359]}, "saddle": {"mean_distance_from_Ti_to_its_6_nearest_N_Å": [2.188, 2.196, 2.205, 2.214, 2.223], "mean_distance_from_an_empty_site_of_Ta_to_its_neighbours_less_any_that_has_left_its_site_Å": [2.268, 2.281, 2.295, 2.309, 2.323]}, "barrier_eV": [3.827, 3.702, 3.553, 3.384, 3.194]}, "uniaxial_stress_along_[1 0 0]_unless_another_is_named": {"strain_%": [-1.0, 0.0, 1.0], "stress_GPa": [-6.01, 0.0, 5.63], "volume_change_per_unit_strain": 0.58, "lowest_form": {"direction": ["[0 1 0]", null, "[1 1 0]"], "mean_distance_from_Ti_to_its_6_nearest_N_Å": [2.198, 2.203, 2.208], "mean_distance_from_an_empty_site_of_Ta_to_its_neighbours_Å": [2.315, 2.321, 2.328]}, "saddle": {"direction": ["[1 1 0]", null, "[1 0 0]"], "mean_distance_from_Ti_to_its_6_nearest_N_Å": [2.2, 2.205, 2.207], "mean_distance_from_an_empty_site_of_Ta_to_its_neighbours_less_any_that_has_left_its_site_Å": [2.289, 2.295, 2.299]}, "barrier_eV": [3.495, 3.553, 3.446]}}, "run_times": ["PBEsol relaxation and search for lower states of the perfect supercell, in the DFT code (96 atoms): 102 s on 32 vCPUs (AMD EPYC).", "PBEsol relaxation and search for lower states, in the DFT code (95 atoms): 1,369 s on 32 vCPUs (Intel Xeon).", "PBEsol relaxations and searches for lower states under strain of the perfect supercell, in the DFT code, 5 runs (96 atoms): 244 to 981 s each on 32 vCPUs (AMD EPYC, Intel Xeon).", "PBEsol relaxations and searches for lower states under strain, in the DFT code, 3 runs (95 atoms): 2,953 to 5,634 s each on 32 vCPUs (Intel Xeon).", "PBEsol saddle search, in the DFT code (95 atoms): 423 s on 32 vCPUs (Intel Xeon).", "PBEsol saddle search and search for lower states, in the DFT code (95 atoms): 1,435 s on 32 vCPUs (Intel Xeon).", "PBEsol saddle searches and searches for lower states under strain, in the DFT code, 3 runs (95 atoms): 2,294 to 3,390 s each on 32 vCPUs (AMD EPYC, AMD EPYC 9755).", "r²SCAN relaxation and search for lower states of the perfect supercell, in the DFT code (96 atoms): 177 s on 32 vCPUs (AMD EPYC).", "r²SCAN relaxation and search for lower states, in the DFT code (95 atoms): 2,904 s on 32 vCPUs (AMD EPYC).", "r²SCAN saddle search and search for lower states, in the DFT code (95 atoms): 2,962 s on 32 vCPUs (Intel Xeon).", "RPBE relaxation and search for lower states of the perfect supercell, in the DFT code (96 atoms): 99 s on 32 vCPUs (AMD EPYC).", "RPBE relaxation and search for lower states, in the DFT code (95 atoms): 3,412 s on 32 vCPUs (Intel Xeon).", "RPBE saddle search and search for lower states, in the DFT code (95 atoms): 4,571 s on 32 vCPUs (Intel Xeon)."]}